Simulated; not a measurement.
{"formula": "Sc4NiC2", "space_group": "Cmcm", "property": "orbital make-up of the electronic states", "method": {"name": "r²SCAN, with Löwdin's projections of the states", "program": "our DFT code", "known_error": "In our tests on 61 crystals, our DFT code and VASP agreed within 0.05 eV on a centre and 1 point on a share nine times in ten, but another choice of orbitals often changes a share by 10 to 60% of itself, and typically moves a centre by 0.1 eV, or by 0.3 for an early metal's d and 0.7 for a metal's p."}, "notes": ["Our DFT code projects the states on free atoms' orbitals, made orthogonal by Löwdin's method, and our own script averages over energy, so counts and shares are approximate.", "A shell's centre is the mean energy of the middle 80% of its filled states, over all its element's atoms, and its marks are the means around their 10% and 90% points. Its count includes its share of the bonds, so a formally empty shell has one too.", "Energies are from the Fermi level, and states are counted down to −12 eV, or −17 for Sc 3d and C 2p. A shell may have gaps between its marks, so its centre is a mean and needn't be a level. Weight in a distant band can pull a mark far out, and the centre too.", "Densities of states are of both spins, and are converged to about 5%, except beside narrow peaks and in dips. Those at the Fermi level are averaged over about 0.1 eV, so beside a steep edge they take in its tail.", "The rest of the states lies in shells that aren't named, such as most elements' outer s, or in no orbital, as between the atoms. Most metals' empty p shells aren't projected on, so their neighbours' counts and shares take in part of that weight.", "The d shell of Sc is wide enough to take in part of the neighbours' states, so its weight in the filled states and at the Fermi level can be too high.", "The remaining notes are on the crystal's structure and ground state.", "r²SCAN can give a metal moments that are too large, or that the real one lacks, and can choose the wrong order."], "caution": "The crystal's structure or ground state is in some doubt; see the notes after the results.", "values": {"filled_shells": {"Sc 3d": {"electrons_per_atom": 1.8, "centre_eV": -1.98, "lower_mark_eV": null, "upper_mark_eV": -0.3}, "Ni 3d": {"electrons_per_atom": 8.9, "centre_eV": -1.92, "lower_mark_eV": -2.5, "upper_mark_eV": -1.4}, "C 2p": {"electrons_per_atom": 3.5, "centre_eV": -2.02, "lower_mark_eV": -3.4, "upper_mark_eV": -1.0}}, "states_at_the_fermi_level_per_eV_per_atom": 0.55, "mean_states_per_eV_per_atom_in_ranges_from_the_fermi_level": {"−1.5 to 0 eV": 0.65, "−0.3 to 0 eV": 0.53, "0 to 0.3 eV": 0.55, "0 to 1.5 eV": 0.6}, "shares_at_the_fermi_level_percent": {"Sc 3d": 60, "C 2p": 10, "Ni 3d": 9, "the rest": 20}, "states_at_the_fermi_level_per_eV_per_atom_of_its_element": {"Sc 3d": 0.58, "Ni 3d": 0.36, "C 2p": 0.19}}, "structure": {"cell": {"a": 3.381, "b": 10.995, "c": 11.751}, "sites": [["Sc", "4a", 0, 0, 0], ["Sc", "4c", 0, 0.4444, 0.25], ["Sc", "8f", 0, 0.2669, 0.6055], ["Ni", "4c", 0, 0.1199, 0.25], ["C", "8f", 0, 0.366, 0.0667]], "relaxed_in": "r²SCAN", "starting_structure": "a calculated one from the Alexandria database"}, "ground_state": {"method": "r²SCAN", "program": "our DFT code", "energy_above_hull_meV_per_atom": 108, "magnetic_order": "ferromagnetic", "kind_of_order_is_decided_in_this_method": false}, "notes_on_the_results": {"notes": ["Part of Sc 3d lies far down, among the s bands, which pull its lower mark down to −6.0 eV, so that isn't given as a value.", "Within 1.5 eV of the Fermi level the density of states, per eV and atom and averaged over about 0.1 eV, is highest (1.85) at the lower end of that range. Within 1.5 eV of the Fermi level it is lowest (0.19) at −0.80 eV.", "The remaining notes are on the crystal's structure and ground state.", "The magnetic order is undecided, since the lowest states are too close to rank with confidence."]}, "run_times": {"this_property": ["Our DFT code, r²SCAN single point with density of states (14 atoms, 363 k-points, 2,400-point k-mesh for the density of states, spin-polarised): 3.3 min on 16 vCPUs (Intel Xeon)."]}}